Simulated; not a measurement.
{"material": "Pb(001) on AlN(10−10) (wurtzite structure)", "family": "metal films on covalent crystals", "design": {"metal": "Pb(001)", "substrate": "AlN(10-10)"}, "interface": "Pb(001) on AlN(10−10) (wurtzite structure)", "metal_structure": "fcc", "model": "A clean film on a clean face, at 0 K. It is strained to a common cell with at least six of its atoms to a layer, and never to a smaller one or a multiple of that, even where the two lattices match, so it usually meets the face at many different sites. The work of adhesion is the work to part them, or twice the metal's surface energy if that is less. The contact angle follows from it by the Young–Dupré equation.", "method": "r²SCAN+rVV10 with PAW at 450 eV, in the DFT code. The learned potential PET-MAD searched for the face's reconstruction and the film's placing, and DFT relaxed the lowest that it found, with the ceramic's lower half held and the film's outer layers rigid. There is no dipole correction. Each material's crystal and surface energy, and an insulator's band edges, were calculated once beforehand, and aren't among this design's timed runs.", "check_against_measurements": {"summary": "This method failed its check. The work of adhesion was compared with published wetting, mostly read at second hand. Nearly all is of liquid drops, whose works were divided by 0.78, the median ratio of the liquids' measured tensions to the calculated surface energies. On 27 pairs, changes were 0.65 J/m² off, where 0.45 was allowed and predicting none gives 0.61, and the values were 0.7 J/m² too high on average, perhaps because the measured faces were oxidised. Changes of metal on one crystal were 0.44 off, against 0.70, and changes of crystal 0.92, against 0.36. The angle was not scored, and the height and the barrier are unchecked. Only six of the listed crystals were compared, and no film of Sb, Bi or a compound.", "properties": {}}, "work_of_adhesion_J_per_m2": 0.92, "work_to_part_J_per_m2": 0.92, "work_to_part_before_sides_relax_J_per_m2": 1.27, "work_to_part_by_PET_MAD_J_per_m2": 0.65, "given_back_as_sides_relax_J_per_m2": {"film": 0.12, "ceramic": 0.23}, "contact_angle_degrees": 13, "metal_surface_energy_J_per_m2": 0.47, "ceramic_surface_energy_mean_of_both_faces_J_per_m2": 2.61, "first_layer_above_highest_ceramic_atom_angstrom": 2.47, "first_layer_to_nearest_ceramic_atom": {"Pb–Al": {"least_angstrom": 2.87, "mean_angstrom": 3.08, "film_atoms": 6, "film_atoms_near_the_least": 4, "near_means_within_angstrom": 0.35}, "Pb–N": {"least_angstrom": 2.44, "mean_angstrom": 3.05, "film_atoms": 6, "film_atoms_near_the_least": 3, "near_means_within_angstrom": 0.35}}, "in_the_top_angstrom_of_a_cell_of_the_bare_face": "2 N and 2 Al", "area_angstrom2": 77.1, "film_principal_strains": [0.0439, 0.0038], "angle_as_laid_between_film_shortest_in_plane_bond_and_face_shortest_repeat_degrees": 43.9, "k_mesh": [5, 2, 1], "electron_barrier_with_HSE06_edges_eV": 2.88, "ceramic_HSE06_gap_on_its_mesh_eV": 5.63, "barrier_range_over_the_middle_atoms_eV": 0.45, "barrier_definition": "The bulk's HSE06 conduction edge, lined up on the electrostatic potential at the slab's middle atoms, less the slab's r²SCAN+rVV10 Fermi level. The range is the span of those atoms' line-ups. That span is between single sites of a thin, relaxed slab, and isn't the mean's error. In 173 test designs the innermost atoms alone moved the mean by at most about 0.25 eV.", "bulk_HSE06_and_r2SCAN_edges_seconds_on_16_CPUs": 20, "structure_relaxed_by_PET_MAD": {"cell_angstrom": [[0.0, 4.973, 0.0], [-15.515, 0.0, 0.0], [0.0, 0.0, 29.906]], "elements": ["Al", "Al", "Al", "Al", "Al", "N", "N", "N", "N", "N", "Al", "Al", "Al", "Al", "Al", "N", "N", "N", "N", "N", "Al", "Al", "Al", "Al", "Al", "N", "N", "N", "N", "N", "Al", "Al", "Al", "Al", "Al", "N", "N", "N", "N", "N", "Al", "Al", "Al", "Al", "Al", "N", "N", "N", "N", "N", "Al", "Al", "Al", "Al", "Al", "N", "N", "N", "N", "N", "Al", "Al", "Al", "Al", "Al", "N", "N", "N", "N", "N", "Al", "Al", "Al", "Al", "Al", "N", "N", "N", "N", "N", "Pb", "Pb", "Pb", "Pb", "Pb", "Pb", "Pb", "Pb", "Pb", "Pb", "Pb", "Pb", "Pb", "Pb", "Pb", "Pb", "Pb", "Pb", "Pb", "Pb", "Pb", "Pb", "Pb", "Pb"], "positions_angstrom": [[-12.412, 0.126, 5.695], [-9.308, 0.126, 5.695], [-6.206, 0.126, 5.695], [-3.103, 0.126, 5.695], [-15.514, 0.126, 5.695], [-12.412, 1.876, 5.5], [-9.309, 1.876, 5.5], [-6.206, 1.876, 5.5], [-3.103, 1.876, 5.5], [0.0, 1.876, 5.5], [-10.86, 2.459, 6.265], [-7.757, 2.459, 6.265], [-4.654, 2.459, 6.265], [-1.551, 2.459, 6.265], [-13.963, 2.459, 6.265], [-10.86, 4.358, 6.333], [-7.757, 4.358, 6.333], [-4.654, 4.358, 6.333], [-1.551, 4.358, 6.333], [-13.963, 4.358, 6.333], [-10.86, 0.015, 8.169], [-7.757, 0.015, 8.169], [-4.654, 0.015, 8.169], [-1.551, 0.015, 8.169], [-13.963, 0.015, 8.169], [-10.86, 1.901, 8.143], [-7.757, 1.901, 8.143], [-4.654, 1.901, 8.143], [-1.552, 1.901, 8.143], [-13.963, 1.901, 8.143], [-12.412, 2.483, 9.022], [-9.309, 2.483, 9.022], [-6.206, 2.483, 9.022], [-3.103, 2.483, 9.022], [0.0, 2.483, 9.022], [-12.412, 4.38, 9.022], [-9.309, 4.38, 9.022], [-6.206, 4.38, 9.022], [-3.103, 4.38, 9.022], [0.0, 4.38, 9.022], [-12.407, 4.972, 10.83], [-9.319, 4.975, 10.814], [-6.197, 4.974, 10.814], [-3.108, 4.972, 10.831], [-0.0, 4.969, 10.827], [-12.409, 1.898, 10.836], [-9.309, 1.897, 10.831], [-6.205, 1.897, 10.832], [-3.105, 1.898, 10.837], [0.001, 1.897, 10.842], [-10.856, 2.495, 11.694], [-7.757, 2.497, 11.69], [-4.658, 2.496, 11.695], [-1.553, 2.495, 11.706], [-13.96, 2.495, 11.707], [-10.854, 4.388, 11.743], [-7.758, 4.385, 11.674], [-4.661, 4.388, 11.743], [-1.559, 4.387, 11.718], [-13.956, 4.387, 11.716], [-10.833, 4.966, 13.571], [-7.758, 4.971, 13.444], [-4.686, 4.966, 13.572], [-1.526, 4.958, 13.537], [-13.989, 4.958, 13.532], [-10.847, 1.884, 13.52], [-7.757, 1.89, 13.528], [-4.666, 1.885, 13.523], [-1.564, 1.884, 13.551], [-13.948, 1.884, 13.554], [-12.388, 2.537, 14.299], [-9.309, 2.547, 14.329], [-6.208, 2.548, 14.333], [-3.123, 2.54, 14.291], [-15.514, 2.568, 14.334], [-12.412, 4.363, 14.374], [-9.255, 4.379, 14.372], [-6.264, 4.38, 14.372], [-3.106, 4.364, 14.377], [0.001, 4.376, 14.358], [-2.674, 4.812, 16.706], [-0.045, 7.205, 17.258], [-7.78, 4.736, 16.443], [-5.122, 7.157, 17.109], [-12.899, 4.813, 16.696], [-10.478, 7.158, 17.09], [-2.602, 7.329, 19.393], [-0.043, 4.742, 19.381], [-7.799, 7.285, 19.259], [-5.229, 4.717, 19.258], [-12.996, 7.33, 19.391], [-10.374, 4.718, 19.242], [-2.634, 4.771, 21.929], [-0.049, 7.257, 21.929], [-7.806, 4.771, 21.929], [-5.22, 7.257, 21.929], [-12.978, 4.771, 21.929], [-10.392, 7.257, 21.929], [-2.634, 7.257, 24.406], [-0.049, 4.771, 24.406], [-7.806, 7.257, 24.406], [-5.22, 4.771, 24.406], [-12.978, 7.257, 24.406], [-10.392, 4.771, 24.406]]}, "structure_relaxed_by_DFT": {"cell_angstrom": [[0.0, 4.973, 0.0], [-15.515, 0.0, 0.0], [0.0, 0.0, 29.906]], "elements": ["Al", "Al", "Al", "Al", "Al", "N", "N", "N", "N", "N", "Al", "Al", "Al", "Al", "Al", "N", "N", "N", "N", "N", "Al", "Al", "Al", "Al", "Al", "N", "N", "N", "N", "N", "Al", "Al", "Al", "Al", "Al", "N", "N", "N", "N", "N", "Al", "Al", "Al", "Al", "Al", "N", "N", "N", "N", "N", "Al", "Al", "Al", "Al", "Al", "N", "N", "N", "N", "N", "Al", "Al", "Al", "Al", "Al", "N", "N", "N", "N", "N", "Al", "Al", "Al", "Al", "Al", "N", "N", "N", "N", "N", "Pb", "Pb", "Pb", "Pb", "Pb", "Pb", "Pb", "Pb", "Pb", "Pb", "Pb", "Pb", "Pb", "Pb", "Pb", "Pb", "Pb", "Pb", "Pb", "Pb", "Pb", "Pb", "Pb", "Pb"], "positions_angstrom": [[-12.412, 0.126, 5.695], [-9.308, 0.126, 5.695], [-6.206, 0.126, 5.695], [-3.103, 0.126, 5.695], [-15.514, 0.126, 5.695], [-12.412, 1.876, 5.5], [-9.309, 1.876, 5.5], [-6.206, 1.876, 5.5], [-3.103, 1.876, 5.5], [0.0, 1.876, 5.5], [-10.86, 2.459, 6.265], [-7.757, 2.459, 6.265], [-4.654, 2.459, 6.265], [-1.551, 2.459, 6.265], [-13.963, 2.459, 6.265], [-10.86, 4.358, 6.333], [-7.757, 4.358, 6.333], [-4.654, 4.358, 6.333], [-1.551, 4.358, 6.333], [-13.963, 4.358, 6.333], [-10.86, 0.015, 8.169], [-7.757, 0.015, 8.169], [-4.654, 0.015, 8.169], [-1.551, 0.015, 8.169], [-13.963, 0.015, 8.169], [-10.86, 1.901, 8.143], [-7.757, 1.901, 8.143], [-4.654, 1.901, 8.143], [-1.552, 1.901, 8.143], [-13.963, 1.901, 8.143], [-12.412, 2.483, 9.022], [-9.309, 2.483, 9.022], [-6.206, 2.483, 9.022], [-3.103, 2.483, 9.022], [0.0, 2.483, 9.022], [-12.412, 4.38, 9.022], [-9.309, 4.38, 9.022], [-6.206, 4.38, 9.022], [-3.103, 4.38, 9.022], [0.0, 4.38, 9.022], [-12.407, 4.968, 10.834], [-9.319, 4.969, 10.823], [-6.198, 4.969, 10.823], [-3.108, 4.968, 10.834], [-0.0, 4.963, 10.834], [-12.412, 1.893, 10.826], [-9.31, 1.893, 10.824], [-6.207, 1.893, 10.824], [-3.105, 1.893, 10.826], [-0.0, 1.891, 10.836], [-10.861, 2.485, 11.7], [-7.759, 2.487, 11.699], [-4.657, 2.486, 11.7], [-1.555, 2.483, 11.712], [-13.961, 2.483, 11.714], [-10.858, 4.378, 11.73], [-7.758, 4.376, 11.67], [-4.657, 4.378, 11.729], [-1.561, 4.375, 11.706], [-13.954, 4.375, 11.705], [-10.835, 4.946, 13.574], [-7.756, 4.946, 13.464], [-4.684, 4.946, 13.573], [-1.528, 4.934, 13.538], [-13.987, 4.934, 13.536], [-10.855, 1.868, 13.502], [-7.759, 1.872, 13.513], [-4.664, 1.869, 13.503], [-1.567, 1.862, 13.532], [-13.95, 1.862, 13.534], [-12.393, 2.509, 14.314], [-9.311, 2.529, 14.326], [-6.208, 2.532, 14.327], [-3.123, 2.51, 14.306], [-15.516, 2.538, 14.327], [-12.414, 4.337, 14.38], [-9.262, 4.356, 14.36], [-6.254, 4.357, 14.359], [-3.104, 4.336, 14.378], [0.0, 4.341, 14.326], [-2.708, 5.013, 16.691], [-0.046, 7.092, 17.162], [-7.803, 4.883, 16.528], [-5.219, 7.106, 17.032], [-12.871, 5.02, 16.686], [-10.352, 7.104, 17.018], [-2.607, 7.47, 19.241], [-0.043, 4.708, 19.213], [-7.793, 7.399, 19.217], [-5.196, 4.691, 19.088], [-12.996, 7.476, 19.236], [-10.394, 4.687, 19.075], [-2.623, 4.803, 21.688], [-0.037, 7.29, 21.688], [-7.795, 4.803, 21.688], [-5.209, 7.29, 21.688], [-12.966, 4.803, 21.688], [-10.38, 7.29, 21.688], [-2.623, 7.29, 24.165], [-0.037, 4.803, 24.165], [-7.795, 7.29, 24.165], [-5.209, 4.803, 24.165], [-12.966, 7.29, 24.165], [-10.38, 4.803, 24.165]]}, "run_times": ["search of a film's placings with PET-MAD (104 atoms): 68 s on 16 vCPUs (Intel Xeon).", "r²SCAN+rVV10 relaxation of a slab, 5 runs (24 to 104 atoms): 62 to 275 s each on 16 vCPUs (Intel Xeon).", "r²SCAN+rVV10 levels of a slab (104 atoms): 44 s on 16 vCPUs (AMD EPYC)."]}